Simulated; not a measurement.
{"series": "Wet etching by water, with 4 further water molecules: Si–H, with H or SiH₃ on the centre", "what_changes": "the number of SiH₃ groups on the centre", "about": "These values are gathered from the members' own records, and the series may have further members that aren't given here. A pair of members is compared in the methods that have both. The methods disagree on it if two put it in opposite orders, each by more than any stated margin, and it's otherwise too close to tell if one is within that margin. Signs are counted likewise. A percentage is null where the mean size is within the margin. Agreement between methods doesn't show that they're right.", "quantities": [{"quantity": "the free-energy barrier at 25 °C, in kJ/mol, as the largest rise from the separate reactants, their complex or an intermediate", "methods_and_checks": ["Each cluster is a free molecule, whose name gives the bond that breaks after a dash, or as atoms 1 and 2 of its SMILES, and one step's rate isn't a film's etch rate. The functionals' values are def2-TZVPD single points by PySCF 2.15.1, in SMD water unless another continuum is named, on B3LYP-D4's structures, which a learned potential proposed, and with B3LYP-D4's vibrations. Any CCSD(T) is Psi4 1.11's DLPNO, with MP2's correction to the basis limit and ωB97M-V's solvation. The separate reactants are the cluster alone, and the etchant with its waters, each at 1 mol/L but for water, which is pure. Every method's barrier is along the path whose top is the lowest found by ωB97M-V, though it may start from a minimum beside that path, and every method's highest free energy is on that same path, which needn't be the lowest by the other methods. These calculations missed their check against measurements. ωB97M-V's barriers are 13 kJ/mol (17%) off on average for molecules in water, and order 49 of 53 clearly different pairs rightly, but its differences are about as far off as the measured ones are large. Against films' etch rates it's 27 kJ/mol (30%) off for Si, Ge and their compounds, and 44 (54%) too low for metals' oxides. It orders only 24 of 35 clear pairs of films rightly, and wrongly makes nitride faster than silica in dilute HF, and Ge slower than Si in H₂O₂."], "members": [{"member": "SiH(SiH₃)₂–H", "note": "Associative.", "ωB97M-V": 123.9, "PBE0-D3(BJ)": 111.8, "r²SCAN-D4": 105.2, "LC-ωPBE-D3(BJ)": 121.9, "CCSD(T)": 141.4, "ωB97M-V in C-PCM": 136.2}, {"member": "Si(SiH₃)₃–H", "note": "Associative.", "ωB97M-V": 127.8, "PBE0-D3(BJ)": 119.1, "r²SCAN-D4": 111.1, "LC-ωPBE-D3(BJ)": 127.3, "ωB97M-V in C-PCM": 141.4}], "agreement": {"margin": 4.0, "all methods": {"on_each_member's_sign": {"agree": 2, "disagree": 0}, "on_each_pair's_order": {"agree": 0, "disagree": 0, "too_close_to_tell": 1}}, "PBE0-D3(BJ) against ωB97M-V": {"on_each_member's_sign": {"agree": 2, "disagree": 0}, "on_each_pair's_order": {"agree": 0, "disagree": 0, "too_close_to_tell": 1}, "mean_difference": -10.4, "mean_absolute_difference_as_percent_of_the_mean_size": 8.3, "mean_absolute_difference_in_changes_between_members_as_percent_of_their_mean_size": null}, "r²SCAN-D4 against ωB97M-V": {"on_each_member's_sign": {"agree": 2, "disagree": 0}, "on_each_pair's_order": {"agree": 0, "disagree": 0, "too_close_to_tell": 1}, "mean_difference": -17.7, "mean_absolute_difference_as_percent_of_the_mean_size": 14.1, "mean_absolute_difference_in_changes_between_members_as_percent_of_their_mean_size": null}, "LC-ωPBE-D3(BJ) against ωB97M-V": {"on_each_member's_sign": {"agree": 2, "disagree": 0}, "on_each_pair's_order": {"agree": 0, "disagree": 0, "too_close_to_tell": 1}, "mean_difference": -1.25, "mean_absolute_difference_as_percent_of_the_mean_size": 1.0, "mean_absolute_difference_in_changes_between_members_as_percent_of_their_mean_size": null}, "ωB97M-V in C-PCM against ωB97M-V": {"on_each_member's_sign": {"agree": 2, "disagree": 0}, "on_each_pair's_order": {"agree": 0, "disagree": 0, "too_close_to_tell": 1}, "mean_difference": 12.9, "mean_absolute_difference_as_percent_of_the_mean_size": 10.3, "mean_absolute_difference_in_changes_between_members_as_percent_of_their_mean_size": null}}}, {"quantity": "the path's highest free energy above the separate reactants at 25 °C, in kJ/mol", "methods_and_checks": ["Each cluster is a free molecule, whose name gives the bond that breaks after a dash, or as atoms 1 and 2 of its SMILES, and one step's rate isn't a film's etch rate. The functionals' values are def2-TZVPD single points by PySCF 2.15.1, in SMD water unless another continuum is named, on B3LYP-D4's structures, which a learned potential proposed, and with B3LYP-D4's vibrations. Any CCSD(T) is Psi4 1.11's DLPNO, with MP2's correction to the basis limit and ωB97M-V's solvation. The separate reactants are the cluster alone, and the etchant with its waters, each at 1 mol/L but for water, which is pure. Every method's barrier is along the path whose top is the lowest found by ωB97M-V, though it may start from a minimum beside that path, and every method's highest free energy is on that same path, which needn't be the lowest by the other methods. These calculations missed their check against measurements. ωB97M-V's barriers are 13 kJ/mol (17%) off on average for molecules in water, and order 49 of 53 clearly different pairs rightly, but its differences are about as far off as the measured ones are large. Against films' etch rates it's 27 kJ/mol (30%) off for Si, Ge and their compounds, and 44 (54%) too low for metals' oxides. It orders only 24 of 35 clear pairs of films rightly, and wrongly makes nitride faster than silica in dilute HF, and Ge slower than Si in H₂O₂."], "members": [{"member": "SiH(SiH₃)₂–H", "ωB97M-V": 123.9, "PBE0-D3(BJ)": 111.8, "r²SCAN-D4": 105.2, "LC-ωPBE-D3(BJ)": 121.9, "CCSD(T)": 141.4, "ωB97M-V in C-PCM": 136.2}, {"member": "Si(SiH₃)₃–H", "ωB97M-V": 127.8, "PBE0-D3(BJ)": 119.1, "r²SCAN-D4": 111.1, "LC-ωPBE-D3(BJ)": 127.3, "ωB97M-V in C-PCM": 141.4}], "agreement": {"margin": 4.0, "all methods": {"on_each_member's_sign": {"agree": 2, "disagree": 0}, "on_each_pair's_order": {"agree": 0, "disagree": 0, "too_close_to_tell": 1}}, "PBE0-D3(BJ) against ωB97M-V": {"on_each_member's_sign": {"agree": 2, "disagree": 0}, "on_each_pair's_order": {"agree": 0, "disagree": 0, "too_close_to_tell": 1}, "mean_difference": -10.4, "mean_absolute_difference_as_percent_of_the_mean_size": 8.3, "mean_absolute_difference_in_changes_between_members_as_percent_of_their_mean_size": null}, "r²SCAN-D4 against ωB97M-V": {"on_each_member's_sign": {"agree": 2, "disagree": 0}, "on_each_pair's_order": {"agree": 0, "disagree": 0, "too_close_to_tell": 1}, "mean_difference": -17.7, "mean_absolute_difference_as_percent_of_the_mean_size": 14.1, "mean_absolute_difference_in_changes_between_members_as_percent_of_their_mean_size": null}, "LC-ωPBE-D3(BJ) against ωB97M-V": {"on_each_member's_sign": {"agree": 2, "disagree": 0}, "on_each_pair's_order": {"agree": 0, "disagree": 0, "too_close_to_tell": 1}, "mean_difference": -1.25, "mean_absolute_difference_as_percent_of_the_mean_size": 1.0, "mean_absolute_difference_in_changes_between_members_as_percent_of_their_mean_size": null}, "ωB97M-V in C-PCM against ωB97M-V": {"on_each_member's_sign": {"agree": 2, "disagree": 0}, "on_each_pair's_order": {"agree": 0, "disagree": 0, "too_close_to_tell": 1}, "mean_difference": 12.9, "mean_absolute_difference_as_percent_of_the_mean_size": 10.3, "mean_absolute_difference_in_changes_between_members_as_percent_of_their_mean_size": null}}}, {"quantity": "the free energy of the whole reaction with the neutral reagent, between separate molecules with no explicit water at 25 °C, in kJ/mol", "methods_and_checks": ["Each cluster is a free molecule, whose name gives the bond that breaks after a dash, or as atoms 1 and 2 of its SMILES, and one step's rate isn't a film's etch rate. The functionals' values are def2-TZVPD single points by PySCF 2.15.1, in SMD water unless another continuum is named, on B3LYP-D4's structures, which a learned potential proposed, and with B3LYP-D4's vibrations. Any CCSD(T) is Psi4 1.11's DLPNO, with MP2's correction to the basis limit and ωB97M-V's solvation. The separate reactants are the cluster alone, and the etchant with its waters, each at 1 mol/L but for water, which is pure.", "Against eight measured equilibria, ωB97M-V's net reactions are 28 kJ/mol (109%) too favourable for the four in which HF replaces a borate's OH, and 6 (47%) off on average for the rest."], "members": [{"member": "SiH(SiH₃)₂–H", "ωB97M-V": -41.3, "PBE0-D3(BJ)": -34.7, "r²SCAN-D4": -45.9, "LC-ωPBE-D3(BJ)": -37.4, "CCSD(T)": -39.3, "ωB97M-V in C-PCM": -48.6}, {"member": "Si(SiH₃)₃–H", "ωB97M-V": -34.3, "PBE0-D3(BJ)": -27.4, "r²SCAN-D4": -38.5, "LC-ωPBE-D3(BJ)": -30.3, "CCSD(T)": -31.4, "ωB97M-V in C-PCM": -41.6}], "agreement": {"margin": 4.0, "all methods": {"on_each_member's_sign": {"agree": 2, "disagree": 0}, "on_each_pair's_order": {"agree": 1, "disagree": 0}}, "PBE0-D3(BJ) against ωB97M-V": {"on_each_member's_sign": {"agree": 2, "disagree": 0}, "on_each_pair's_order": {"agree": 1, "disagree": 0}, "mean_difference": 6.75, "mean_absolute_difference_as_percent_of_the_mean_size": 17.9, "mean_absolute_difference_in_changes_between_members_as_percent_of_their_mean_size": 4.3}, "r²SCAN-D4 against ωB97M-V": {"on_each_member's_sign": {"agree": 2, "disagree": 0}, "on_each_pair's_order": {"agree": 1, "disagree": 0}, "mean_difference": -4.4, "mean_absolute_difference_as_percent_of_the_mean_size": 11.6, "mean_absolute_difference_in_changes_between_members_as_percent_of_their_mean_size": 5.7}, "LC-ωPBE-D3(BJ) against ωB97M-V": {"on_each_member's_sign": {"agree": 2, "disagree": 0}, "on_each_pair's_order": {"agree": 1, "disagree": 0}, "mean_difference": 3.95, "mean_absolute_difference_as_percent_of_the_mean_size": 10.4, "mean_absolute_difference_in_changes_between_members_as_percent_of_their_mean_size": 1.4}, "CCSD(T) against ωB97M-V": {"on_each_member's_sign": {"agree": 2, "disagree": 0}, "on_each_pair's_order": {"agree": 1, "disagree": 0}, "mean_difference": 2.45, "mean_absolute_difference_as_percent_of_the_mean_size": 6.5, "mean_absolute_difference_in_changes_between_members_as_percent_of_their_mean_size": 12.9}, "ωB97M-V in C-PCM against ωB97M-V": {"on_each_member's_sign": {"agree": 2, "disagree": 0}, "on_each_pair's_order": {"agree": 1, "disagree": 0}, "mean_difference": -7.3, "mean_absolute_difference_as_percent_of_the_mean_size": 19.3, "mean_absolute_difference_in_changes_between_members_as_percent_of_their_mean_size": 0.0}}}]}